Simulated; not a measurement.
{"formula": "Cd2Re2O7", "space_group": "Fd-3m", "property": "magnetic ordering temperature, exchange couplings and magnons", "method": {"name": "r²SCAN linear response, with a classical Monte Carlo", "program": "The DFT code and UppASD 6.0.2", "known_error": "Our tests had too few crystals with such spins to give its error, but a weak ferromagnet's temperature can be over ten times too high."}, "notes": ["These values belong to the calculated collinear order, which may well not be the real one, and another order would have others.", "The spins are turned slightly, with all the electrons free to relax, and the energy is mapped on E = −Σ J e·e over pairs of unit vectors, so a positive J favours parallel spins.", "The response is on a k-mesh of 196 points, with 452 empty bands and a smearing of 0.1 eV.", "The model leaves out anisotropy, which can hold a collinear order against a small gain.", "The Curie–Weiss temperature is much rougher than an ordering temperature, and can have the wrong sign where couplings compete.", "A coupling's neighbours are the number of such pairs that an atom of its first site has, on average.", "The values leave out spin–orbit coupling.", "The remaining notes are on the crystal's structure and ground state.", "Without a U, r²SCAN can turn an insulating oxide or halide with moments into a metal.", "The magnetic orders were compared without spin–orbit coupling, which is strong on Re, and can change which is lowest.", "r²SCAN can give a metal moments that are too large, or that the real one lacks, and can choose the wrong order."], "caution": "Some of these results are doubtful; see the notes after them.", "structure": {"origin_choice": 2, "cell": {"a": 10.232}, "sites": [["Cd", "16c", 0, 0, 0], ["Re", "16d", 0.5, 0.5, 0.5], ["O", "8a", 0.125, 0.125, 0.125], ["O", "48f", 0.4319, 0.125, 0.125]], "relaxed_in": "r²SCAN", "starting_structure": "a measured one from the Crystallography Open Database"}, "values": {"neel_temperature_K": null, "mean_field_temperature_K": null, "curie_weiss_temperature_K": 320, "model_keeps_the_order": false, "magnon_bandwidth_meV": null, "mean_spins_with_what_they_induce_μB": {"Re": 1.76}, "chief_couplings": [{"pair": "Re–Re", "distance_Å": 3.62, "neighbours": 4.5, "spins": "parallel", "J_meV": 27.2}, {"pair": "Re–Re", "distance_Å": 3.62, "neighbours": 1.5, "spins": "opposed", "J_meV": 10.2}, {"pair": "Re–Re", "distance_Å": 6.27, "neighbours": 3, "spins": "opposed", "J_meV": -4.2}, {"pair": "Re–Re", "distance_Å": 6.27, "neighbours": 9, "spins": "33% opposed", "J_meV": -1.1}, {"pair": "Re–Re", "distance_Å": 7.24, "neighbours": 12, "spins": "half opposed", "J_meV": {"from": -6.4, "to": -0.1}}, {"pair": "Re–Re", "distance_Å": 9.57, "neighbours": 3, "spins": "parallel", "J_meV": -1.3}, {"pair": "Re–Re", "distance_Å": 9.57, "neighbours": 3, "spins": "opposed", "J_meV": -0.8}, {"pair": "Re–Re", "distance_Å": 9.57, "neighbours": 18, "spins": "half opposed", "J_meV": -0.3}]}, "ground_state": {"method": "r²SCAN", "program": "dft", "energy_above_hull_meV_per_atom": 0, "magnetic_order": "antiferromagnetic"}, "notes_on_the_results": {"notes": ["With all its spins parallel, the crystal lies 4.4 meV per spin above this order in r²SCAN, which is far more than in the model. So its spins don't follow the model, and none of these values can be relied on.", "An oxide or a halide without a gap is often a false metal, whose couplings can be far from the real crystal's.", "In this calculation it is a metal.", "All of one atom's couplings add up to: Re +130 meV. In such a sum each counts as positive where it favours this order. The model fades them out between 7 and 14 Å, and each sum is of the faded ones, though the chief couplings are given whole. Pairs that the crystal's symmetry relates have different couplings in this order, which no Heisenberg model on a rigid lattice would give. One cause may be that the order strains the cell, so that the pairs' lengths differ from those listed by up to 0.02 Å. The couplings are therefore averaged for all but the magnons, and then add up to: Re +71.7 meV. In the model, parallel spins lie 6.5 meV per spin below this order, with the structure held.", "Cooled in UppASD, the model ends in a spiral or canted state, 10 meV per spin below this order. That gain is 22.6% of the cooled state's energy. In that state the Re–Re pairs at 3.62 Å that are opposed in this order have a mean cosine of +0.88, and the Re–Re pairs at 3.62 Å that are parallel in this order have a mean cosine of +0.79.", "In a classical Monte Carlo (UppASD) the cooled state orders at 44 K, against 361 K in mean field. Since that state isn't the collinear order that was calculated, neither of its temperatures is given as a value. Couplings from small turns may not hold so far from the calculated order, so they suggest only that turning some spins would lower it. Many other orders have almost the same energy, and the order in which the simulated sample began may only be frozen in, so the Monte Carlo's figure is an upper bound.", "The remaining notes are on the crystal's structure and ground state.", "The Re ions lie on a symmetry axis and, by a rough count from the net moment, may have their d level partly filled, and no run started from a Jahn–Teller distortion that alternates from ion to ion. So r²SCAN could have missed a gap that needs such a distortion, or an order of the orbitals or charges.", "In its magnetic order, a distortion shifts atoms by up to 0.05 Å, which is averaged out in the structure that is given."]}, "run_times": {"this_property": ["r²SCAN single point (44 atoms, 32 k-points, spin-polarised, light settings): 18 s on 16 vCPUs (AMD EPYC).", "r²SCAN single point with exchange couplings (44 atoms, 196 k-points, spin-polarised): 2.0 h on 32 vCPUs (AMD EPYC).", "UppASD, classical Heisenberg Monte Carlo temperature scan with the model's ground state and spin waves (8 spins and 660 couplings per cell, supercells of some thousands of spins): 2.3 min on 16 vCPUs (Intel Xeon).", "Together these used 64 vCPU-hours."]}}